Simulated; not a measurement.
{"formula": "CdGaPS", "space_group": "R3m", "property": "point defect", "of": {"defect": "C on P's site"}, "method": {"name": "HSE06 supercell at one k-point, with the atoms held where r²SCAN left them after a search in PBEsol, and corrected for its size", "program": "VASP 6.6.1, with our DFT code for the band gap and the permittivities, and pydefect 0.10.1 for the correction"}, "notes": ["Charges from +1 to −1 were calculated, in a supercell of 48 atoms whose images lie 10.6 Å apart. There, at one mean-value k-point, away from Γ, VASP relaxed ten defect structures with PBEsol, and then, with r²SCAN, the best at each charge that the defect held. A relaxation stops, often at its first step in the second functional, once it is predicted to gain under 4 meV more in the first or 8 meV in the second, and that gain is counted. One that runs out of steps may have up to 50 meV left. The size correction (after Kumagai and Oba) uses a static permittivity of 10.5 to 10.6 by axis.", "Only the nearest neighbours are listed, so longer bonds may be left out.", "A shallow level's depth isn't the hybrid's own, since the model takes its mass and permittivity from the study in r²SCAN.", "The remaining notes are on the crystal's structure and ground state.", "The gap in r²SCAN is typically 20 to 30% too narrow, by our tests."], "caution": "Some of these results are doubtful; see the notes after them.", "values": {"host_band_gap_eV": 2.13, "stable_charges": [0, -1], "transition_levels": [{"charges": "0/-1", "above_valence_band_eV": 0.06, "below_conduction_band_eV": 2.07, "kind": "shallow acceptor"}]}, "structure": {"cell": {"a": 3.949, "c": 19.997}, "sites": [["Cd", "3a", 0, 0, 0], ["Ga", "3a", 0, 0, 0.4949], ["P", "3a", 0, 0, 0.1261], ["S", "3a", 0, 0, 0.6112]], "relaxed_in": "r²SCAN", "starting_structure": "a calculated one, made by putting other elements into a structure from the Materials Project or the Crystallography Open Database and relaxing it with the learned potential PET-OMat"}, "ground_state": {"method": "r²SCAN", "program": "our DFT code", "energy_above_hull_meV_per_atom": 39, "magnetic_order": "none"}, "notes_on_the_results": {"notes": ["VASP then ran HSE06 on two of the defect's structures and on the perfect cell, with the atoms held. Those are the states that were stable in r²SCAN or might become so, and the hybrid hasn't tested any other charge. The valence-band top is the perfect cell's highest level, moved by r²SCAN's step from its k-point to the true top, and the gap of 2.1 eV is HSE06's by our DFT code.", "As the Fermi level rises through the gap, the defect's charge goes from 0 to −1. (0/−1) is shallow: no deeper state of its hole was found, and a hydrogen-like model with a calculated band mass of 0.5 free-electron masses binds it by roughly 0.061 eV. No positive state was found to be stable in the gap.", "Counting from the valence-band top, the study from r²SCAN's energies, in the same gap, has (0/−1) shallow, about 0.061 eV from the valence-band top by a hydrogen-like model.", "At a charge of −1, it has 3 Ga at 2.04 Å and 1 Cd at 2.24 Å, where P had 3 Ga at 2.39 Å and 1 Cd at 2.52 Å.", "In HSE06 some of the charge is in a band at a charge of 0, so that state is left out.", "These further numbers aren't settled. A state at a charge of 0 isn't counted, since some of the charge is in a band. If it is counted, then by HSE06's own states, at 0 and −1, (0/−1) lies 0.13 eV above the valence-band top. The energy of so spread a hole depends on the cell. At its one k-point, the perfect crystal's highest filled level lies 0.24 eV below the valence-band top, and the hole gains up to 0.12 eV by exchange with itself."], "on_the_method": {"known_error": "Only two deep acceptors' levels were checked, which were 0.06 and 0.13 eV deeper than measured."}}, "run_times": {"this_property": ["Our DFT code, r²SCAN single point (4 atoms, 108 k-points): 5 s on 4 vCPUs (AMD EPYC).", "Our DFT code, HSE06 single point (4 atoms, 108 k-points): 11 s on 16 vCPUs (AMD EPYC).", "Our DFT code, r²SCAN single point with band energies (4 atoms, 256 k-points, bands at 4 k-points): 8 s on 4 vCPUs (AMD EPYC).", "Our DFT code, r²SCAN DFPT Γ-point phonons, permittivity and Born charges with their ground state (4 atoms, 196 k-points, 784-point k-mesh for the density and further k-points of its own for the field's response): 95 s on 4 vCPUs (AMD EPYC).", "pydefect, finite-size charge corrections, 11 runs: 2 to 3 s each on 4 vCPUs, summing to 24 s.", "Its runs, timed or not, include those on the perfect crystal, and the semilocal search for the defect's structures."]}}